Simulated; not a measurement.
{"formula": "Rb2Mg5Pb3", "space_group": "I4/mmm", "property": "Bader charges", "method": {"name": "r²SCAN, with Bader's analysis of the density", "program": "our DFT code", "known_error": "In our tests on over 100 crystals, our DFT code's and VASP's mean charges of an element differed by 0.01 e in the median, and by about 0.3 e at most, in perchlorates, where our DFT code's match a calculation with all the electrons."}, "notes": ["Sites are numbered by element in the order of the structure's list, and are given only where an element's atoms differ by 0.05 e or more.", "A Bader charge is not an oxidation state: in a salt it's usually smaller, and in an alloy it also counts how the atoms share the space.", "Our own script averages the atoms' charges, and gives any maximum of the density on a bond between two like atoms of a non-metal or metalloid to those atoms.", "Electrons between the atoms, as in an electride, count as an atom's unless the density has a maximum there.", "The values leave out spin–orbit coupling."], "structure": {"cell": {"a": 5.083, "c": 24.177}, "sites": [["Rb", "4e", 0, 0, 0.3027], ["Mg", "2a", 0, 0, 0], ["Mg", "8g", 0, 0.5, 0.0759], ["Pb", "2b", 0, 0, 0.5], ["Pb", "4e", 0, 0, 0.1378]], "relaxed_in": "r²SCAN", "starting_structure": "a calculated one, made by putting other elements into a structure from the Materials Project or the Crystallography Open Database and relaxing it with the learned potential PET-OMat"}, "values": {"mean_charges_e": {"Rb": 0.7, "Mg": 1.35, "Pb": -2.71}, "charges_of_unlike_sites_e": {"Mg1": 1.22, "Mg2": 1.38}, "mean_basin_volumes_Å3": {"Rb": 34.4, "Mg": 9.8, "Pb": 64.8}}, "ground_state": {"method": "r²SCAN", "program": "our DFT code", "energy_above_hull_meV_per_atom": 0, "magnetic_order": "none"}, "notes_on_the_results": {"notes": ["The remaining notes are on the crystal's structure and ground state.", "Spin–orbit coupling takes the ground state's density of states at the Fermi level from 0.38 to 0.25 per eV per atom."]}, "run_times": {"this_property": ["Our DFT code, r²SCAN single point with Bader charges (10 atoms, 288 k-points): 36 s on 4 vCPUs (Intel Xeon)."]}}